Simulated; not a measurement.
{"formula": "TaCo4Al5", "space_group": "P4/mmm", "property": "magnetic moments under pressure", "method": {"name": "r²SCAN, from cells of slightly less and more volume with the shape and atoms relaxed, at 0 K", "program": "dft", "known_error": "In our tests of r²SCAN on three strongly magnetic metals, the net moment's fall with pressure was within 12% of the measured one in two of them, but three times too small in YFe₂, and in 29 crystals whose d ln m/d ln V was 1 or more, another meta-GGA found no magnetic order in half, and typically differed by a factor of two in the rest."}, "notes": ["The values leave out spin–orbit coupling.", "The remaining notes are on the crystal's structure and ground state.", "r²SCAN puts the magnetic metals Cr, Fe and Co too low in energy beside many of their compounds, so one that has been made can seem unstable, most of all where that element is among its competing phases.", "r²SCAN can give a metal moments that are too large, or that the real one lacks, and can choose the wrong order."], "caution": "The crystal's structure or ground state is in some doubt; see the notes after the results.", "values": {"log_moment_slope_with_log_volume": 3.79, "hydrostatic_bulk_modulus_GPa": 175}, "structure": {"cell": {"a": 2.838, "c": 15.374}, "sites": [["Ta", "1a", 0, 0, 0], ["Co", "2g", 0, 0, 0.2228], ["Co", "2g", 0, 0, 0.4079], ["Al", "1d", 0.5, 0.5, 0.5], ["Al", "2h", 0.5, 0.5, 0.1325], ["Al", "2h", 0.5, 0.5, 0.3158]], "relaxed_in": "r²SCAN", "starting_structure": "a calculated one from the Alexandria database"}, "ground_state": {"method": "r²SCAN", "program": "dft", "energy_above_hull_meV_per_atom": 21, "magnetic_order": "antiferromagnetic"}, "notes_on_the_results": {"notes": ["With 2% less and more volume (steps of 0.02 in ln V), and the shape and atoms relaxed, in the same magnetic order, the pressure changes by +3.66 and −3.35 GPa, which is a bulk modulus of 175 GPa. Each 1% of volume changes a by 0.30% and c by 0.39%.", "The integral of the spin density's size, which is 0.30 μB per atom, changes by −7.42% when squeezed and by +7.75% when stretched, so d ln m/d ln V is 3.79.", "The remaining notes are on the crystal's structure and ground state.", "In its magnetic order, a distortion strains the crystal by up to 0.7%, which is averaged out in the structure that is given."]}, "run_times": {"this_property": ["r²SCAN relaxation in a fixed cell, 8 runs (20 atoms, 360 k-points, spin-polarised): from 35 s (2 steps) to 1.8 min (3 steps) on 16 vCPUs, summing to 9.8 min."]}}